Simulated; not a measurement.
{"formula": "La3Zn3Ga2", "space_group": "Cmcm", "property": "optical response and colour of a metal", "method": {"name": "r²SCAN", "program": "dft", "known_error": "In our tests on 21 metals, its reflectance near 633 nm missed the measured one by 4 percentage points in the median, but by 19 to 28 in copper, TiN and AuAl₂, and in an earlier test by 38 in VN."}, "notes": ["The spectrum is that of independent particles, without local fields or spin–orbit coupling. The free electrons' damping isn't calculated, but taken as 0.1 eV. The transitions between bands are smeared by 0.1 eV, and their lifetimes, which would smooth peaks and dips, are left out.", "A reflectance is a flat surface's at normal incidence, and the colour is that of its mirror reflection in daylight. They and ε are means over polarisations. The film is free-standing and has that mean ε, and the sunlight is AM1.5G. The sphere is far smaller than the wavelength, and a value for a range is a mean over photon energy.", "r²SCAN misplaces the f levels of La, so the transitions from or to them are unreliable.", "The lowest plasmon is taken as the first energy at which ε₁ rises through zero with an ε₂ under 2, or under 5 if that zero is sharp. The strongest peak of energy loss can lie far higher. Over 8 eV ε₁ often grazes zero, so the plasmon can be many eV wide, and another zero could have counted. Its energy hasn't been tested against measurement."], "structure": {"cell": {"a": 4.591, "b": 10.87, "c": 15.211}, "sites": [["La", "4c", 0, 0.1091, 0.25], ["La", "8f", 0, 0.3966, 0.1035], ["Zn", "4c", 0, 0.8154, 0.25], ["Zn", "8f", 0, 0.1153, 0.0347], ["Ga", "8f", 0, 0.3036, 0.6009]], "relaxed_in": "r²SCAN", "starting_structure": "a calculated one from the Alexandria database"}, "values": {"unscreened_plasma_energy_of_free_electrons_eV": 2.35, "least_unscreened_plasma_energy_over_polarisations_eV": 2.25, "polarisation_of_plasmon_and_onset": "none, as they are those of the mean ε", "lowest_plasmon_eV": 12.52, "interband_onset_eV": null, "reflectance_percent": {"450 nm": 58, "550 nm": 59, "633 nm": 57, "650 nm": 57}, "permittivity_at_633_nm": {"ε1": 0.15, "ε2": 25}, "interband_ε2": {"0.5 eV": 56, "0.75 eV": 47, "1 eV": 35, "1.25 eV": 30, "1.5 eV": 28, "2 eV": 24, "3 eV": 11, "5 eV": 7.8}, "colour_CIELAB": {"L*": 81, "a*": -1, "b*": 0, "C*": 1}, "sunlight_absorbed_by_an_opaque_piece_percent": 42, "daylight_through_a_10_nm_film_percent": 20, "width_of_hyperbolic_range_eV": 0.0, "absorption_of_a_small_sphere_in_water_um2_per_um3": {"400 to 700 nm": 15, "700 to 1350 nm": 4.7}, "mean_interband_ε2_from_800_to_2500_nm": 39}, "ground_state": {"method": "r²SCAN", "program": "dft", "energy_above_hull_meV_per_atom": 26, "magnetic_order": "none"}, "notes_on_the_results": {"notes": ["The free electrons' plasma energy is 2.35 eV (2.3 along a, 2.3 along b and 2.5 along c). The mean ε₁ first rises through zero at 0.31 eV, but with an ε₂ of 77 that is too damped to count as a plasmon. The lowest zero that is sharp, or has little loss, is the plasmon at 12.52 eV.", "The mean ε₂ of the transitions between bands is already over 1 at 0.3 eV, the lowest energy that is looked at, so no onset is given. A clear window, in which it stays under 1 just above the plasmon, is looked for only where the plasmon lies under 5 eV.", "At 633 nm, by axis, ε is 1.8 + 23i along a, 1.4 + 27i along b and −2.7 + 24i along c. Depending on the polarisation, it reflects 54% along a, 58% along b and 59% along c, a contrast of 4 points by the unrounded values.", "The absorption of a small sphere of it in water has no strong, clear peak between 0.5 and 5 eV, but rises to 69 μm² per μm³ by 5 eV. The sphere's plasmon needs ε₁ near −3.5 and a small ε₂.", "From 3.60 eV to 4.14 eV, ε₁ is negative for one polarisation and positive for another, and that is the widest of several such stretches. But to count as hyperbolic it has to be larger in size than ε₂ in both, and no such range is 0.05 eV wide. Within that stretch it comes nearest at 3.80 eV, where ε is 0.69 + 9.6i along a, −1.7 + 8.0i along b and −1.9 + 9.2i along c."]}, "run_times": {"this_property": ["r²SCAN single point with independent-particle optics (16 atoms, 160 k-points, 40-point k-mesh for the optics, 274 bands, k·p interpolation between the k-points): 4.0 min on 4 vCPUs (AMD EPYC)."]}}